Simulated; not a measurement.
{"formula": "Ni2SiO4", "space_group": "Fd-3m", "property": "the elastic constants, and the bulk, shear and Young's moduli", "method": {"name": "small strains, starting from the crystal as relaxed in r²SCAN+rVV10", "program": "our DFT code", "run_in": "r²SCAN+rVV10", "as_run": ["Our DFT code strained the relaxed crystal, in r²SCAN+rVV10."], "in_general": "The cell is strained slightly along each independent direction, its atoms are relaxed, and the elastic constants are read from the stresses, in the ground state's own method and magnetic order. The moduli are Hill's means for a dense polycrystal at 0 K. They say how a perfect crystal gives at first, and nothing of when it yields or breaks. Our DFT code, VASP or ABINIT gives the forces and stresses, and our own scripts fit the constants to them. Outside our DFT code they also relax the atoms, and they correct VASP's stress for its cutoff."}, "notes": ["Our DFT code strained the relaxed crystal, in r²SCAN+rVV10."], "structure": {"origin_choice": 2, "cell": {"a": 8.02}, "sites": [["Ni", "16c", 0, 0, 0], ["Si", "8b", 0.375, 0.375, 0.375], ["O", "32e", 0.2559, 0.2559, 0.2559]], "relaxed_in": "r²SCAN+rVV10", "starting_structure": "a measured one from the Crystallography Open Database"}, "values": {"bulk_modulus_in_GPa": 232, "shear_modulus_in_GPa": 108, "Young's_modulus_in_GPa": 280}, "notes_on_the_results": {"notes": ["Elastic constants in GPa (atoms relaxed under strains of about 1%, averaged over magnetic domains): C₁₁ = 384, C₁₂ = 156, C₄₄ = 104.", "A polycrystal, by Hill's mean: bulk modulus 232 GPa, shear modulus 108 GPa, Young's modulus 280 GPa, Poisson's ratio 0.30."]}, "run_times": {"this_calculation": ["Our DFT code, r²SCAN+rVV10 relaxation in a fixed cell for the elastic constants, 5 runs (28 atoms, 72 k-points, spin-polarised): from 19 s (1 step) to 72 s (5 steps) on 16 vCPUs, summing to 4.3 min."]}}